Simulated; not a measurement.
{"formula": "Tl3NbSe4", "space_group": "I-43m", "property": "lattice thermal conductivity", "of": {"temperature_K": 600}, "method": {"name": "the phonons' Boltzmann equation with three-phonon, four-phonon and isotope scattering, and wave-like tunnelling between branches, on forces from r²SCAN+rVV10", "program": "The DFT code, phono3py 4.13 and FourPhonon 1.3, with our own scripts for the force constants", "known_error": "In our tests near 300 K, some in PBEsol, crystals that were too anharmonic for this method or had imaginary modes came out at 0.3 to 4 times the measured value."}, "notes": ["The crystal is taken as perfectly ordered, and any mixing of its elements on one kind of site, as in a solid solution, would usually lower the conductivity, and greatly if their masses differ widely.", "Wavevectors q are in the reciprocal axes of the conventional cell.", "The vibrations are calculated without spin–orbit coupling, which can shift them with such heavy atoms.", "The remaining notes are on the crystal's structure and ground state.", "The gap in r²SCAN+rVV10 is typically 20 to 30% too narrow, by our tests.", "With spin–orbit coupling a gap in r²SCAN+rVV10 is usually too narrow, so it needn't be nearer the real one than the gap without."], "caution": "Some of these results are doubtful; see the notes after them.", "values": {"conductivity_W_per_m_K": null}, "structure": {"cell": {"a": 7.858}, "sites": [["Tl", "6b", 0, 0.5, 0.5], ["Nb", "2a", 0, 0, 0], ["Se", "8c", 0.1768, 0.1768, 0.1768]], "relaxed_in": "r²SCAN+rVV10", "starting_structure": "a calculated one from the Materials Project"}, "ground_state": {"method": "r²SCAN+rVV10", "program": "dft", "energy_above_hull_meV_per_atom": 0, "magnetic_order": "none"}, "notes_on_the_results": {"notes": ["The conductivity isn't settled, since at 600 K the calculated widths of its phonons are on average 30.5% of their frequencies, counting none as over 100%, and we trust this perturbation theory only up to 8%. Without four-phonon scattering, whose calculated rates are unsure once they are so high, the mean width would be 12.1%. The fitted force constants give no imaginary phonon.", "The solution itself came to 0.19 W/(m K), as a mean over directions. That and the figures below may be far off, and count as no values. In our tests, crystals that were too anharmonic mostly came out at 0.4 to 0.9 times their measured conductivities, but CuI at 4 times. The force constants were fitted to the forces in 78 randomly displaced supercells, with Born charges found by perturbation theory with r²SCAN.", "The heat capacity is 1.35 MJ/(m³ K). In displacements as large as classical thermal motion's, the cubic forces are 27% of the harmonic ones. The strongest bonds set that figure, which says little of a loosely held atom. Over all the modes, most of which carry little heat, the phonons' widths are on average 30.5% of their frequencies, and would be 12.1% without four-phonon scattering. Four-phonon collisions make 52% of the scattering of those that carry the heat.", "Half of the heat is carried by phonons below 30 cm⁻¹, and nine tenths below 79, in a spectrum that reaches 320 and whose widest gap runs from 107 to 241. Half is carried by free paths of over 0.48 nm, in modes that hold 3.7% of the heat capacity. Half is carried by phonons that are faster than 0.87 km/s, and half by those that live longer than 0.54 ps. These medians follow whichever modes still carry the heat, so more scattering can raise them.", "By frequency, in steps of 10 cm⁻¹ from zero, the shares of the heat are 10, 29, 9, 8, 11, 7, 8, 8 and 5%, with 5% above 90. By branch, counted from the lowest at each wavevector, the first 6 carry 10, 18, 15, 5, 4 and 4%, and the other 18 together 45%.", "These are the 8 modes with the largest shares of the heat on this mesh of 1,331 wavevectors, each with its number of equivalent wavevectors, its frequency, speed and lifetime, and their joint share: branch 3 at q = (1/11, 1/11, 0), ×12, 12 cm⁻¹, 2.0 km/s, 2.7 ps, 6.6%; branch 2 at q = (1/11, 1/11, 0), ×12, 9 cm⁻¹, 1.5 km/s, 4.4 ps, 5.9%; branch 2 at q = (2/11, 1/11, 1/11), ×24, 12 cm⁻¹, 1.4 km/s, 1.8 ps, 3.0%; branch 1 at q = (1/11, 1/11, 0), ×12, 4 cm⁻¹, 0.83 km/s, 6.4 ps, 2.6%; branch 3 at q = (2/11, 1/11, 1/11), ×24, 20 cm⁻¹, 1.7 km/s, 0.86 ps, 2.2%; branch 2 at q = (3/11, 1/11, 0), ×24, 11 cm⁻¹, 1.4 km/s, 1.3 ps, 2.0%; branch 1 at q = (2/11, 1/11, 1/11), ×24, 10 cm⁻¹, 1.2 km/s, 1.5 ps, 2.0%; branch 9 at q = (3/11, 2/11, 1/11), ×48, 44 cm⁻¹, 1.4 km/s, 0.57 ps, 1.8%. The modes nearest Γ also stand for the longer waves that the mesh misses, so their shares, and those of the lowest frequencies, depend on the mesh. The four-phonon rates are sampled at random, so the lifetime and share of a mode that is scattered mostly that way can be far off.", "It would be 38% higher without four-phonon scattering, 1% higher with one isotope of each element, and the same by relaxation times, which treat every collision as resisting the flow. Tunnelling between modes gives 76% of it, or 0.15 W/(m K), which is left out of the shares of the heat above. In grains of 100 nm, whose walls scatter every phonon, it is 0.19 W/(m K), or 100% as much. That includes 0.15 W/(m K) of tunnelling, which was calculated again with the walls' scattering added to the modes' widths. Of the heat in those grains, tunnelling aside, half is carried below 31 cm⁻¹ and nine tenths below 79, and the lowest three branches carry 42%. Tunnelling isn't calculated again for the mean values without four-phonon scattering and with one isotope of each element, but is held at 0.15 W/(m K).", "By the fitted force constants, the lowest optical mode at Γ is 30 cm⁻¹, with 79% of its kinetic energy on Tl and 21% on Se; and the lowest mode of the waves that double the cell, at H, is 8 cm⁻¹, with 89% of its kinetic energy on Tl and 11% on Se. Under 40 cm⁻¹ the fit can be off by tens of cm⁻¹, and can hide a weak instability. A mode can be low because its atoms are heavy, so these shares needn't show which atom is held most loosely.", "At 600 K its phonons are strongly damped. Heat then also shifts their frequencies, which is left out, and can change the value by a third or more.", "In its harmonic spectrum, by frozen waves, a mode at Γ or on the zone's boundary is too soft, beside the calculation's noise, to be sure of its frequency or that it's real."]}, "run_times": {"this_property": ["Drawing of randomly displaced supercells: 1 s on 4 vCPUs (Intel Xeon).", "r²SCAN+rVV10 single point, 74 runs: from 9 s (24 atoms, 12 k-points) to 27 s (40 atoms, 16 k-points) on 16 vCPUs, summing to 17 min.", "r²SCAN+rVV10 single point, 8 runs (24 atoms, 9 k-points): 19 to 28 s each on 4 vCPUs (AMD EPYC), summing to 2.9 min.", "r²SCAN DFPT permittivity and Born charges with their ground state (8 atoms, 4×4×4 k-mesh, further k-points of its own for the field's response): 64 s on 4 vCPUs (Intel Xeon Platinum 8223CL).", "phono3py and FourPhonon, phonon Boltzmann transport with three-phonon scattering and randomly sampled four-phonon processes, after a fit of force constants to given forces (8 atoms, 1,331 three-phonon q-points): 2.0 min on 16 vCPUs (Intel Xeon).", "Together these used 5.2 vCPU-hours."]}}